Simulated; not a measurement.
{"formula": "Ni2AuSn4", "space_group": "R-3m", "property": "relaxed structure and formation energy", "method": {"name": "r²SCAN", "program": "dft", "known_error": "On alloys and other crystals with few anions or none in our tests, it missed measured formation enthalpies by 0.05 eV per atom and volumes by 1.5% on average."}, "notes": ["A learned potential took the relaxation's first steps, and DFT finished it. No distortion of lower symmetry was looked for, except any that an order of spins or orbitals brings, so the crystal may be unstable against one.", "The values with spin–orbit coupling rest on a further run, with no atom moved. All the others leave it out.", "The hull is built from a list of measured and predicted phases of these elements, in the same method. Most of those were relaxed by a learned potential and then loosely by DFT, which in a few left the potential's cell as it was.", "In our tests the cohesive energies of 22 transition metals missed by 0.4 eV per atom on average, and a compound carries its elements' errors in proportion.", "The states at the Fermi level are averaged over about 0.1 eV.", "A label such as Sn1 counts that element's sites, in the structure's order.", "The formation energy is relative to ferromagnetic fcc Ni, fcc Au and grey Sn.", "Our list of phases has no other structure of this formula, so none was compared.", "r²SCAN puts grey tin, the reference for Sn, about 0.1 eV per atom too far below white tin, the metal (against the real difference in Mehl et al., arXiv:2010.07168). So a metal's formation energy can be about 0.1 eV too high for each Sn atom, as our fit to measured intermetallics also finds, with a wide scatter. That changes its energy above the hull only where elemental Sn is a competing phase."], "structure": {"cell": {"a": 4.236, "c": 26.614}, "sites": [["Ni", "6c", 0, 0, 0.0996], ["Au", "3a", 0, 0, 0], ["Sn", "6c", 0, 0, 0.2004], ["Sn", "6c", 0, 0, 0.3894]], "relaxed_in": "r²SCAN", "before_relaxation": {"source": "a calculated one from the Materials Project", "space_group": "R-3m", "cell": {"a": 4.239, "c": 26.623}, "sites": [["Ni", "6c", 0, 0, 0.0994], ["Au", "3a", 0, 0, 0], ["Sn", "6c", 0, 0, 0.2005], ["Sn", "6c", 0, 0, 0.389]]}}, "values": {"formation_energy_eV_per_atom": -0.181, "energy_above_hull_meV_per_atom": 0, "cohesive_energy_eV_per_atom": 3.86, "band_gap_eV": 0.0, "states_at_fermi_level_per_eV_per_atom": 0.36, "unenhanced_sommerfeld_coefficient_mJ_per_K2_per_mol_of_atoms": 0.85, "density_g_per_cm3": 9.51, "volume_Å3_per_atom": 19.69, "magnetic_order": "none", "formation_energy_with_spin_orbit_eV_per_atom": -0.182, "band_gap_with_spin_orbit_eV": 0.0, "states_at_fermi_level_with_spin_orbit_per_eV_per_atom": 0.36, "dimensions_of_bonding": 3, "is_polar": false, "nearest_neighbours_Å": {"Ni–Sn": 2.6, "Ni–Au": 2.65}, "neighbours": {"Ni": "7 Sn (3 at 2.60, 1 at 2.68 and 3 at 2.71 Å) and 1 Au at 2.65 Å", "Au": "2 Ni at 2.65 Å and 6 Sn at 2.86 Å", "Sn1": "4 Ni (3 at 2.60 and 1 at 2.68 Å) and 6 Sn (3 at 3.03 and 3 at 3.19 Å)", "Sn2": "3 Ni at 2.71 Å, 3 Au at 2.86 Å and 3 Sn at 3.19 Å"}, "lowest_mixture_of_other_formulas": [{"formula": "Ni3AuSn6", "space_group": "R-3m", "share_of_atoms": 0.714, "formation_energy_eV_per_atom": -0.164, "structure_is_by_analogy": true}, {"formula": "NiAuSn2", "space_group": "P-3m1", "share_of_atoms": 0.286, "formation_energy_eV_per_atom": -0.196, "structure_is_from": "the Materials Project"}], "energy_above_that_mixture_meV_per_atom": -8}, "notes_on_the_results": {"notes": ["The relaxed crystal is itself among the listed phases, one from the Materials Project, and the Materials Project or the COD lists a sample in its space group.", "No lower state came from starting with parallel or opposed spins."]}, "run_times": {"relaxation_and_ground_state": ["r²SCAN single point, 8 runs (7 atoms): from 5 s (338 k-points, light settings) to 36 s (338 k-points, spin-polarised, light settings) on 4 vCPUs (AMD EPYC), summing to 2.1 min.", "r²SCAN single point, 4 runs (14 atoms, spin-polarised, light settings): from 11 s (169 k-points) to 26 s (196 k-points) on 16 vCPUs (AMD EPYC), summing to 75 s.", "r²SCAN relaxation (7 atoms, 338 k-points, 6 steps): 30 s on 4 vCPUs (AMD EPYC).", "r²SCAN single point with band energies (7 atoms, 392 k-points, bands at 180 k-points): 15 s on 4 vCPUs (AMD EPYC).", "r²SCAN single point with density of states (7 atoms, 196 k-points, 1,568-point k-mesh for the density of states): 10 s on 4 vCPUs (AMD EPYC).", "r²SCAN+SOC single point with density of states (7 atoms, 196 k-points, 1,568-point k-mesh for the density of states): 66 s on 16 vCPUs (AMD EPYC).", "Together these used 50 vCPU-minutes."]}}